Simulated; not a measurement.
{"formula": "Cu4Zr7S16", "space_group": "R3m", "property": "point defect", "of": {"defect": "Zr vacancy", "site": ["Zr", "3a", 0, 0, 0.8099]}, "method": {"name": "HSE06 supercell at one k-point, with the atoms held where r²SCAN left them after a search in PBEsol, and corrected for its size", "program": "VASP 6.6.1, with our DFT code for the band gap and the permittivities, and pydefect 0.10.1 for the correction"}, "notes": ["Charges from +2 to −4 were calculated, in a supercell of 81 atoms whose images lie 12.7 Å apart. There, at one mean-value k-point, away from Γ, VASP relaxed 36 defect structures with PBEsol, and then, with r²SCAN, the best at each charge that the defect held. A relaxation stops, often at its first step in the second functional, once it is predicted to gain under 4 meV more in the first or 8 meV in the second, and that gain is counted. One that runs out of steps may have up to 50 meV left. The size correction (after Kumagai and Oba) uses a static permittivity of 18 to 30 by axis, from our DFT code's perturbation theory with r²SCAN. That functional gives this crystal a direct gap of only 0.46 eV, so the permittivity is a rough one, from a coarse k-mesh that avoids the points of high symmetry. Of three sites it is on the one that is lowest at a charge of −4, by 0.17 and 0.43 eV in PBEsol. Its other charges were started only there, and on another site its levels may differ.", "At a charge of −2 or above, the vacancy's holes can bond the anions around it in many ways. So further starting structures brought those anions together, or moved one towards the empty site. The most promising new structures, if any, were also relaxed in r²SCAN, and count where it finds them clearly lower. A still lower one isn't ruled out.", "The remaining notes are on the crystal's structure and ground state.", "r²SCAN puts Cu's and Ag's filled d levels too high, so such a compound's gap is typically 0.6 to 1.1 eV too narrow, and can close."], "caution": "Some of these results are doubtful; see the notes after them.", "values": {"host_band_gap_eV": 1.09, "stable_charges": null, "transition_levels": [{"charges": "+2/0", "above_valence_band_eV": null, "below_conduction_band_eV": null}, {"charges": "0/-2", "above_valence_band_eV": null, "below_conduction_band_eV": null}, {"charges": "-2/-4", "above_valence_band_eV": null, "below_conduction_band_eV": null}]}, "structure": {"cell": {"a": 7.424, "c": 35.788}, "sites": [["Cu", "3a", 0, 0, 0], ["Cu", "3a", 0, 0, 0.119], ["Cu", "3a", 0, 0, 0.2866], ["Cu", "3a", 0, 0, 0.6202], ["Zr", "3a", 0, 0, 0.8099], ["Zr", "9b", 0.1616, 0.8384, 0.3891], ["Zr", "9b", 0.1676, 0.8324, 0.8931], ["S", "3a", 0, 0, 0.1845], ["S", "3a", 0, 0, 0.4304], ["S", "3a", 0, 0, 0.6838], ["S", "3a", 0, 0, 0.9341], ["S", "9b", 0.1612, 0.8388, 0.7658], ["S", "9b", 0.1678, 0.8322, 0.2642], ["S", "9b", 0.1694, 0.8306, 0.0176], ["S", "9b", 0.1743, 0.8257, 0.5178]], "relaxed_in": "r²SCAN", "starting_structure": "a guess, made by putting other elements into another crystal's structure, and relaxing or resizing it with learned potentials"}, "ground_state": {"method": "r²SCAN", "program": "our DFT code", "energy_above_hull_meV_per_atom": 0, "magnetic_order": "none"}, "notes_on_the_results": {"notes": ["VASP then ran HSE06 on four of the defect's structures and on the perfect cell, with the atoms held. Those are the states that were stable in r²SCAN or might become so, and the hybrid hasn't tested any other charge. The valence-band top is the perfect cell's highest level, moved by r²SCAN's step from its k-point to the true top, and the gap of 1.1 eV is HSE06's by our DFT code.", "As the Fermi level rises through the gap, the defect's charge seems to go from +2 to 0, then −2, then −4. (+2/0) isn't settled, and came out 0.32 eV above the valence-band top and 0.77 eV below the conduction-band bottom. It takes more than one electron at once, and there the charge +1 lies at most 0.32 eV higher (which is what a free hole adds to the charge of 0), so the size of any negative U isn't known. (0/−2) isn't settled, and came out 0.62 eV above the valence-band top and 0.47 eV below the conduction-band bottom. It takes more than one electron at once (negative U), and there the charge −1 lies at most 0.47 eV higher (as 0 with a free electron). (−2/−4) isn't settled: at a charge of −3, no state was found that holds its hole, but with a calculated band mass of 0.93 free-electron masses that would be bound too tightly for a hydrogen-like model. Whatever that state's energy, the charges −2 and −4 cross 0.97 eV above the valence-band top and 0.12 eV below the conduction-band bottom. The charge of −2 may not be stable at all, since the state at a charge of −3 may lie lower.", "Counting from the valence-band top, the study from r²SCAN's energies, in the same gap, has (+2/0) at 0.23 eV; (0/−2) at 0.60 eV; (−2/−4) unsettled at 0.88 eV.", "At a charge of −4, its 6 nearest S (at first 2.52 to 2.61 Å away) move about 0.1 Å outwards. At a charge of −2, its 6 nearest S (at first 2.52 to 2.61 Å away) move by up to 0.2 Å outwards and 0.6 Å inwards, and two S have formed a bond of 2.08 Å. At a charge of 0, one S atom nearby moves 2.0 Å towards the site, and then has 2 S at 2.08 Å. At a charge of +2, one S atom nearby moves 2.8 Å, into the empty site, and then has 3 S at 2.07 to 2.15 Å.", "At a charge of +2 it has in effect become S on Zr's site beside a vacancy of S. No barrier to that change was calculated, so a plain vacancy may persist, with other levels. Only the nearest neighbours are listed, so longer bonds may be left out.", "The study in r²SCAN has these doubts, which the hybrid hasn't tested. With the Fermi level at the conduction-band bottom, Cu on Zr's site and a distant vacancy of Cu together cost 0.6 eV less, so there this vacancy may turn into such a pair."], "on_the_method": {"known_error": "This sort of defect wasn't checked systematically, but donors' levels deeper than 0.1 eV were 0.3 eV from measured ones on average, and anion vacancies' 0.5 eV."}}, "run_times": {"this_property": ["Our DFT code, r²SCAN single point (27 atoms, 25 k-points): 12 s on 4 vCPUs (AMD EPYC).", "Our DFT code, HSE06 single point (27 atoms, 32 k-points): 97 s on 32 vCPUs (Intel Xeon).", "Our DFT code, r²SCAN single point with band energies (27 atoms, 32 k-points, bands at 4 k-points): 12 s on 4 vCPUs (AMD EPYC).", "Our DFT code, r²SCAN DFPT permittivity and Born charges with their ground state (27 atoms, 25 k-points): 15 min on 16 vCPUs (AMD EPYC).", "Our DFT code, r²SCAN DFPT Γ-point phonons with their ground state (27 atoms, 25 k-points): 4.1 h on 16 vCPUs (Intel Xeon).", "pydefect, finite-size charge corrections, 37 runs: 2 to 5 s each on 4 vCPUs, summing to 87 s.", "Its runs, timed or not, include those on the perfect crystal, and the semilocal search for the defect's structures."]}}